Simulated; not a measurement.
{"formula": "HfAgZn11", "space_group": "C2/m", "property": "Bader charges", "method": {"name": "r²SCAN, with Bader's analysis of the density", "program": "our DFT code", "known_error": "In our tests on over 100 crystals, our DFT code's and VASP's mean charges of an element differed by 0.01 e in the median, and by about 0.3 e at most, in perchlorates, where our DFT code's match a calculation with all the electrons."}, "notes": ["Sites are numbered by element in the order of the structure's list, and are given only where an element's atoms differ by 0.05 e or more.", "A Bader charge is not an oxidation state: in a salt it's usually smaller, and in an alloy it also counts how the atoms share the space.", "Our own script averages the atoms' charges, and gives any maximum of the density on a bond between two like atoms of a non-metal or metalloid to those atoms.", "Electrons between the atoms, as in an electride, count as an atom's unless the density has a maximum there.", "The values leave out spin–orbit coupling."], "structure": {"cell": {"a": 5.156, "b": 12.163, "c": 6.678, "beta": 112.84}, "sites": [["Hf", "2a", 0, 0, 0], ["Ag", "2d", 0, 0.5, 0.5], ["Zn", "2c", 0, 0, 0.5], ["Zn", "4e", 0.25, 0.25, 0], ["Zn", "8j", 0.1118, 0.3936, 0.2083], ["Zn", "8j", 0.1684, 0.1774, 0.3479]], "relaxed_in": "r²SCAN", "starting_structure": "a calculated one from the Alexandria database"}, "values": {"mean_charges_e": {"Hf": 1.47, "Ag": -0.56, "Zn": -0.08}, "charges_of_unlike_sites_e": {"Zn1": 0.0, "Zn2": -0.13, "Zn3": -0.12, "Zn4": -0.04}, "mean_basin_volumes_Å3": {"Hf": 16.9, "Ag": 17.5, "Zn": 14.4}}, "ground_state": {"method": "r²SCAN", "program": "our DFT code", "energy_above_hull_meV_per_atom": 31, "magnetic_order": "none"}, "run_times": {"this_property": ["Our DFT code, r²SCAN single point with Bader charges (13 atoms, 450 k-points): 29 s on 16 vCPUs (Intel Xeon)."]}}